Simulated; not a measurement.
{"formula": "Ba2VN3", "space_group": "Cmce", "property": "refractive index and optical absorption", "method": {"name": "r²SCAN by independent particles, moved to HSE06's gap, without excitons, local fields, phonons or spin–orbit coupling", "program": "dft", "known_error": "In our tests on 54 crystals with direct gaps over 1.2 eV, it missed the refractive index measured below the gap by 3% on average, while Abbe numbers were about a quarter too high, and absorption near the edge was often only half the measured."}, "notes": ["The onsets share the error of HSE06's gap. In our tests on 150 semiconductors to which it gave 1 to 4 eV, HSE06 missed the measured gap by 0.3 eV on average, and was up to about 1 eV too narrow in ionic ones.", "The remaining notes are on the crystal's structure and ground state.", "The gap in r²SCAN is typically 20 to 30% too narrow, by our tests."], "caution": "The crystal's structure or ground state is in some doubt; see the notes after the results.", "structure": {"cell": {"a": 5.885, "b": 11.576, "c": 12.997}, "sites": [["Ba", "8f", 0, 0.0557, 0.1457], ["Ba", "8f", 0, 0.1411, 0.5775], ["V", "8f", 0, 0.245, 0.3321], ["N", "8e", 0.25, 0.277, 0.25], ["N", "8f", 0, 0.0961, 0.3658], ["N", "8f", 0, 0.1665, 0.9426]], "relaxed_in": "r²SCAN", "starting_structure": "a guess, made by putting other elements into a known structure and scaling its cell"}, "values": {"refractive_index_at_long_wavelengths": 2.53, "electronic_permittivity": 6.42, "refractive_index_at_589_nm": 2.78, "refractive_index_at_589_nm_by_polarisation": {"along a": 2.77, "along b": 2.76, "along c": 2.82}, "birefringence_at_long_wavelengths": 0.084, "birefringence_at_589_nm": 0.051, "abbe_number": null, "onset_of_direct_absorption_at_1_per_μm_eV": 2.62, "onset_above_band_gap_eV": 0.22, "onset_of_direct_absorption_at_10_per_μm_eV": 2.9, "direct_absorption_at_589_nm_per_μm": 0, "efficiency_of_an_ideal_solar_cell_0.5_μm_thick_by_direct_absorption_percent": 9.3}, "ground_state": {"method": "r²SCAN", "program": "dft", "energy_above_hull_meV_per_atom": 0, "magnetic_order": "none"}, "notes_on_the_results": {"notes": ["Every transition is moved up by 0.62 eV, which makes the least direct gap 2.40 eV, as in HSE06. That is also its band gap.", "The transition across r²SCAN's least direct gap, at Γ, is forbidden or nearly so: its Kane energy 2|p|²/m is under 0.01 eV. The first transition at that point whose mean Kane energy is 1 eV or more lies 0.21 eV higher.", "Some polarisation reaches 1 per μm at 2.60 eV, and at 2.83 eV all of them do, a spread of 0.22 eV. By axis, it is first reached at 2.60 eV along a, 2.83 eV along b and 2.82 eV along c.", "Up to 9 eV, the mean ε₂, smoothed by 0.1 eV, has peaks of 6.6 at 3.3 eV, 6.2 at 4.1 eV, 6.2 at 4.7 eV and 6.7 at 6.6 eV.", "The mean index rises by 0.3245 from 656 to 486 nm, for an Abbe number of 5.5, which doesn't count, since the crystal absorbs at or near those wavelengths.", "Sunlight (AM1.5G) offers 7.5 mA/cm² above the band gap of 2.40 eV, of which a film 500 nm thick on a mirror, with no reflection at its front, absorbs 4.8. With only the radiative loss of a perfect absorber with that gap, a film's efficiency would be 9.3%.", "The remaining notes are on the crystal's structure and ground state.", "The crystal's relaxation began in space group C2/c with 24 atoms in the primitive cell, and ended within 0.03 Å of the higher symmetry of space group Cmce.", "Learned potentials relaxed some other structures of this formula and put them higher, and DFT didn't calculate them, so one may still be lower."]}, "run_times": {"this_property": ["HSE06 single point with band energies (24 atoms, 24 k-points, bands at 4 k-points): 28 s on 16 vCPUs (AMD EPYC).", "r²SCAN single point with independent-particle optics (24 atoms, 40 k-points, 20-point k-mesh for the optics, 243 bands, k·p interpolation between the k-points): 2.8 min on 4 vCPUs (AMD EPYC).", "r²SCAN single point with independent-particle optics (24 atoms, 40 k-points, 1 k-point for the optics, 98 empty bands): 44 s on 4 vCPUs (AMD EPYC).", "Together these used 22 vCPU-minutes."]}}